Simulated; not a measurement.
{"formula": "Ag(NO3)2", "space_group": "P2_1/c", "property": "one free layer's structure and bands, and the energy to peel it off the crystal", "method": {"name": "r²SCAN+rVV10, with HSE06 for the gap that is marked so", "program": "dft", "known_error": "Layers with moments or a Hubbard U are all but untested against measurement, and in our tests of r²SCAN+rVV10 on others its exfoliation energies lay within the wide scatter of measurements for three crystals and 35% under the one measurement for a fourth, the gaps of 11 monolayers were on average a fifth narrower than tunnelling spectra give on a substrate (which itself narrows them), and the ionisation energies of three dichalcogenides were within 0.15 eV of the usual values on a substrate, so that with the narrow gaps their affinities came out 0.4 to 0.6 eV too large, while wide-gap BN's ionisation energy was 1.5 eV too small. Those tests were all without HSE06."}, "notes": ["Energies are for each Å² that the layer has in the crystal.", "The layer's values leave out spin–orbit coupling.", "The free layer keeps the order of spins that it has within the crystal, and no other was tried.", "The shortest contact between the crystal's layers is O–O.", "The layer was relaxed with about 14 Å of vacuum between its images, keeping its symmetry, and wasn't tested for distortions or unstable vibrations. Its cell is converged to about 0.3% by its stress, with any steps made between relaxations in fixed cells.", "The space group and the ground state are the bulk crystal's, as are the sizes of the errors in the later notes, though their warnings about the method hold for the layer too.", "The remaining notes are on the crystal's structure and ground state.", "Without a U, the gap in r²SCAN+rVV10 of a compound with moments on an open d shell can be several times too narrow.", "r²SCAN+rVV10 can choose the wrong magnetic order, or give one to a crystal that really has none."], "caution": "Some of these results are doubtful; see the notes after them.", "structure": {"free_layer": {"layer_group_in_its_standard_setting": "p2_1/b11", "cell": {"a": 5.814, "b": 8.39, "gamma": 90.0}, "columns": ["element", "x", "y", "height_Å", "moment_within_its_sphere_μB"], "atoms": [["Ag", 0.0, 0.0, 0.0, 0.45], ["Ag", 0.5, 0.5, 0.0, 0.45], ["N", 0.6626, 0.2196, -1.268, -0.01], ["N", 0.8374, 0.7196, -1.268, -0.01], ["N", 0.1626, 0.2804, 1.268, -0.01], ["N", 0.3374, 0.7804, 1.268, -0.01], ["O", 0.5327, 0.2798, -2.066, 0.01], ["O", 0.9673, 0.7798, -2.066, 0.01], ["O", 0.7318, 0.5911, -1.531, 0.1], ["O", 0.7682, 0.0911, -1.531, 0.1], ["O", 0.6995, 0.2813, -0.113, 0.09], ["O", 0.8005, 0.7813, -0.113, 0.09], ["O", 0.1995, 0.2187, 0.113, 0.09], ["O", 0.3005, 0.7187, 0.113, 0.09], ["O", 0.2318, 0.9089, 1.531, 0.1], ["O", 0.2682, 0.4089, 1.531, 0.1], ["O", 0.0327, 0.2202, 2.066, 0.01], ["O", 0.4673, 0.7202, 2.066, 0.01]], "relaxed_in": "r²SCAN+rVV10"}, "bulk_crystal": {"cell": {"a": 4.392, "b": 6.336, "c": 8.26, "beta": 108.83}, "sites": [["Ag", "2a", 0, 0, 0], ["N", "4e", 0.3088, 0.1845, 0.3295], ["O", "4e", 0.0336, 0.2069, 0.2173], ["O", "4e", 0.3751, 0.198, 0.9608], ["O", "4e", 0.5053, 0.058, 0.3141]], "relaxed_in": "r²SCAN+rVV10", "starting_structure": "a guess, made by putting other elements into another crystal's structure, and relaxing or resizing it with learned potentials"}}, "values": {"exfoliation_energy_meV_per_Å2": 23.0, "exfoliation_energy_meV_per_atom": 67, "layer_band_gap_eV": 0.46, "layer_gap_is_direct": true, "layer_least_direct_gap_within_one_spin_eV": 1.02, "layer_valence_top_at": "Γ", "layer_conduction_bottom_at": "Γ", "layer_band_gap_hse06_eV": 1.81, "layer_ionisation_energy_eV": 7.46, "layer_electron_affinity_eV": 7.0, "layer_magnetic_order": "ferromagnetic", "layer_net_moment_μB_per_formula_unit": 1.0, "layer_thickness_between_outermost_nuclei_Å": 4.13, "layer_strain_when_freed_percent": {"least": -8.2, "greatest": 1.6}, "layer_spacing_in_the_crystal_Å": 4.16, "shortest_contact_between_layers_Å": 2.73}, "ground_state": {"method": "r²SCAN+rVV10", "program": "dft", "energy_above_hull_meV_per_atom": 0, "magnetic_order": "ferromagnetic", "kind_of_order_is_decided_in_this_method": false}, "notes_on_the_results": {"notes": ["The edges of the layer's gap belong to opposite spins.", "Where the edges lie is less sure than the gap, since other valleys may come close.", "In HSE06, by the DFT code, at the same positions and without spin–orbit coupling, the layer's gap is 1.81 eV. The crystal's gap in HSE06 is 1.76 eV.", "The remaining notes are on the crystal's structure and ground state.", "The magnetic order is undecided, since the lowest states are too close to rank with confidence.", "The gap depends on the order: in r²SCAN+rVV10 and on the same k-points, another state, with opposed spins and no net moment, has a gap that is 0.26 eV wider."]}, "run_times": {"this_property": ["r²SCAN+rVV10 single point, 9 runs (18 atoms, spin-polarised): from 13 s to 23 s (both of those: 180 k-points) on 16 vCPUs (AMD EPYC), summing to 2.5 min.", "r²SCAN+rVV10 relaxation in a fixed cell, 8 runs (18 atoms, 20 k-points, spin-polarised, cell with vacuum): from 13 s (5 steps) to 28 s (9 steps) on 16 vCPUs (AMD EPYC), summing to 2.8 min.", "r²SCAN+rVV10 single point with band energies, 2 runs (18 atoms, 24 k-points, spin-polarised, cell with vacuum): 22 s (bands at 10 k-points) and 45 s (bands at 68 k-points) on 16 vCPUs (AMD EPYC).", "HSE06 single point with band energies (18 atoms, 8 k-points, bands at 1 k-point, spin-polarised, cell with vacuum): 48 s on 32 vCPUs (AMD EPYC).", "HSE06 single point with band energies (18 atoms, 36 k-points, bands at 4 k-points, spin-polarised): 56 s on 16 vCPUs (AMD EPYC).", "Together these used 2.4 vCPU-hours."]}}